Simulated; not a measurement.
{"formula": "KPdF4", "space_group": "Cmcm", "property": "effective masses", "method": {"name": "r²SCAN without spin–orbit coupling or phonons, as the bare bands' conductivity masses, averaged over each edge's carriers at 300 K", "program": "Our DFT code and BoltzTraP2 26.3.1", "known_error": "We have no test on magnets, whose masses depend strongly on the functional."}, "notes": ["A carrier's mass is the harmonic mean over directions.", "The distance to the next band is the least at one k-point, among the states within 0.1 eV of the edge.", "The moments are held in their order, which a real crystal may have lost at 300 K. Another order, even of nearly the same energy, can halve or double a heavy mass.", "Values are capped at 50 mₑ. A heavier mass is only rough, and the interpolation's noise can make it far too light.", "The remaining notes are on the crystal's structure and ground state.", "r²SCAN can choose the wrong magnetic order, or give one to a crystal that really has none."], "caution": "Some of these results are doubtful; see the notes after them.", "structure": {"cell": {"a": 4.176, "b": 11.697, "c": 7.846}, "sites": [["K", "4c", 0, 0.2841, 0.25], ["Pd", "4a", 0, 0, 0], ["F", "4b", 0, 0.5, 0], ["F", "4c", 0, 0.0488, 0.25], ["F", "8f", 0, 0.1604, 0.5541]], "relaxed_in": "r²SCAN", "starting_structure": "a calculated one from the Open Quantum Materials Database"}, "values": {"electron_mass_mₑ": 1.2, "electron_masses_by_direction_mₑ": {"along c": 0.68, "along a": 1.0, "along b": "over 50"}, "electron_density_of_states_mass_mₑ": 3.4, "effective_density_of_conduction_states_at_300_K_per_cm3": 1.6e+20, "distance_to_the_next_conduction_band_of_its_spin_eV": 0.38, "hole_mass_mₑ": 0.49, "hole_masses_by_direction_mₑ": {"along a": 0.24, "along c": 0.54, "along b": "over 50"}, "hole_density_of_states_mass_mₑ": 3.0, "effective_density_of_valence_states_at_300_K_per_cm3": 1.3e+20, "distance_to_the_next_valence_band_of_its_spin_eV": 0.0}, "ground_state": {"method": "r²SCAN", "program": "our DFT code", "energy_above_hull_meV_per_atom": 23, "magnetic_order": "antiferromagnetic"}, "repeats": [{"of": "a calculation of effective masses", "report": ["Carrier masses, on the structure that our DFT code relaxed, by BoltzTraP2 on VASP's bands in r²SCAN without spin–orbit coupling, whose gap is 0.21 eV. They are averaged over the carriers in all of a band edge's valleys at 300 K, with one relaxation time.", "Electrons: 0.68 mₑ along c, 1.04 along a and 4800 along b, with a harmonic mean of 1.24. Their density-of-states mass, with all bands and valleys, is 3.42 mₑ. At the edge's own wavevector, the next band of its spin lies 0.40 eV higher. Among the states within 0.1 eV of the edge, that vertical distance falls to about 0.37 eV.", "Holes: 0.24 mₑ along a, 0.55 along c and over 130 along b, with a harmonic mean of 0.50. Their density-of-states mass, with all bands and valleys, is 3.03 mₑ. Two bands of one spin meet at the edge, to within 5 meV.", "A mass over 50 mₑ is only rough, and the interpolation's noise can make it far too light.", "The magnetic cell is twice as large as the crystal's primitive cell. That folds the bands, so the next band can be the same one, brought from another wavevector.", "Each run chooses its own uniform k-mesh, which here has 150 points, so part of any difference from another run may be the mesh's."], "run_times": {"this_calculation": ["BoltzTraP2, band interpolation and Boltzmann transport (24 atoms, 8 bands, 723 irreducible k-points): 25 s on 4 vCPUs (AMD EPYC)."]}}], "notes_on_the_results": {"notes": ["Electrons: 0.68 mₑ along c, 1.04 along a and 4900 along b, with a harmonic mean of 1.23. Their density-of-states mass, with all bands and valleys, is 3.42 mₑ. At the edge's own wavevector, the next band of its spin lies 0.41 eV higher. Among the states within 0.1 eV of the edge, that vertical distance falls to about 0.38 eV.", "Holes: 0.24 mₑ along a, 0.54 along c and over 120 along b, with a harmonic mean of 0.49. Their density-of-states mass, with all bands and valleys, is 3.00 mₑ. Two bands of one spin meet at the edge, to within 5 meV.", "The gap of these bands, 0.19 eV, is well under HSE06's, 1.76, so a light band's mass is probably too light.", "The magnetic cell is twice as large as the crystal's primitive cell. That folds the bands, so the next band can be the same one, brought from another wavevector.", "The remaining notes are on the crystal's structure and ground state.", "Without a U, the gap in r²SCAN of a compound with moments on an open d shell can be several times too narrow."]}, "run_times": {"this_property": ["Our DFT code, r²SCAN single point with band energies, 7 runs (24 atoms, 288 k-points, spin-polarised): from 24 s (bands at 48 k-points) to 1.8 min (bands at 320 k-points) on 16 vCPUs, summing to 7.2 min.", "BoltzTraP2, band interpolation and Boltzmann transport (24 atoms, 8 bands, 724 irreducible k-points): 33 s on 4 vCPUs (AMD EPYC).", "Together these used 2.0 vCPU-hours."]}}